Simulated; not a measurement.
{"formula": "Cs3Rb3CaCl8", "space_group": "R-3m", "property": "orbital make-up of the electronic states", "method": {"name": "r²SCAN+rVV10, with Löwdin's projections of the states", "program": "our DFT code", "known_error": "In our tests on 61 crystals, our DFT code and VASP agreed within 0.05 eV on a centre and 1 point on a share nine times in ten, but another choice of orbitals often changes a share by 10 to 60% of itself, and typically moves a centre by 0.1 eV, or by 0.3 for an early metal's d and 0.7 for a metal's p."}, "notes": ["Our DFT code projects the states on free atoms' orbitals, made orthogonal by Löwdin's method, and our own script averages over energy, so counts and shares are approximate.", "A shell's centre is the mean energy of the middle 80% of its filled states, over all its element's atoms, and its marks are the means around their 10% and 90% points. Its count includes its share of the bonds, so a formally empty shell has one too.", "Energies are from the valence-band top, and states are counted down to −17 eV. A shell may have gaps between its marks, so its centre is a mean and needn't be a level. Weight in a distant band can pull a mark far out, and the centre too.", "The shares of the highest filled and the lowest empty state are means over any states that are degenerate with them. Those within 0.3 eV can differ, since a flatter band nearby can outweigh that state.", "The empty d shell of Ca is projected on for the shares, and not for the counts.", "The empty d shell of Cs isn't projected on, so the other atoms' shares take in part of that weight.", "The d shell of Ca is wide enough to take in part of the neighbours' states, so its weight in the filled states can be too high.", "These states are calculated without spin–orbit coupling, which would split Cs 5p and Rb 4p.", "The remaining notes are on the crystal's structure and ground state.", "The gap of a halide in r²SCAN+rVV10 is typically 25 to 35% too narrow, by our tests."], "caution": "Some of these results are doubtful; see the notes after them.", "structure": {"cell": {"a": 9.254, "c": 23.723}, "sites": [["Cs", "9d", 0.5, 0, 0.5], ["Rb", "9e", 0.5, 0, 0], ["Ca", "3a", 0, 0, 0], ["Cl", "6c", 0, 0, 0.2559], ["Cl", "18h", 0.1417, 0.8583, 0.0664]], "relaxed_in": "r²SCAN+rVV10", "starting_structure": "a calculated one from the Alexandria database"}, "values": {"filled_shells": {"Cs 5p": {"electrons_per_atom": 6.0, "centre_eV": -5.85, "lower_mark_eV": -6.0, "upper_mark_eV": -5.7}, "Rb 4p": {"electrons_per_atom": 6.0, "centre_eV": -8.19, "lower_mark_eV": -8.3, "upper_mark_eV": -8.1}, "Cl 3p": {"electrons_per_atom": 5.8, "centre_eV": -0.45, "lower_mark_eV": -1.0, "upper_mark_eV": -0.1}}, "shares_within_0.3_eV_of_the_valence_band_top_percent": {"Cl 3p": 97, "the rest": 3}, "shares_within_0.3_eV_of_the_conduction_band_bottom_percent": {"Cl 3p": 1, "the rest": 98}, "shares_of_the_highest_filled_state_percent": {"Cl 3p": 98, "the rest": 2}, "shares_of_the_lowest_empty_state_percent": {"the rest": 100}}, "ground_state": {"method": "r²SCAN+rVV10", "program": "our DFT code", "energy_above_hull_meV_per_atom": 40, "magnetic_order": "none"}, "notes_on_the_results": {"notes": ["The highest energy at which Cs 5p holds most of the states is −5.67 eV, and the next band begins 4.25 eV above that. The highest energy at which Rb 4p holds most of the states is −8.12 eV, and the next band begins 2.00 eV above that.", "The rest of the states lies in shells that aren't named, such as most elements' outer s, or in no orbital, as between the atoms. At the conduction-band bottom it is so large that the named shells are a poor description. Most metals' empty p shells aren't projected on, so their neighbours' counts and shares take in part of that weight."]}, "run_times": {"this_property": ["Our DFT code, r²SCAN+rVV10 single point with density of states, 2 runs (15 atoms, 4×4×4 k-mesh, 8×8×8 k-mesh for the density of states): 43 to 85 s each on 16 vCPUs (Intel Xeon).", "Of these, the runs added for the analysis of the shells (methods run: r²SCAN+rVV10) used 23 vCPU-minutes.", "Of these, the runs added for the analysis of the band edges (methods run: r²SCAN+rVV10) used 11 vCPU-minutes.", "A calculation may also rest on runs that weren't added for it."]}}